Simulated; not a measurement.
{"fragment": "Ru(cyclo[CCHCHCHCH])(C2H5)(CO)2", "formula": "RuC9H9O2", "face": "Ru(10-11)", "about": "Part of a network of reactions for the thermal atomic layer deposition of Ru on itself. The slab was cut from the crystal at rev-vdW-DF2's lattice (a = 2.711, c = 4.276 Å), and is 6.5 Å thick, with its lowest 50% of atoms held. In rev-vdW-DF2 its surface energy is 10% above that of the lowest face that was tried, (0001). In rev-vdW-DF2's tests of this slab with Cl, CO and an adatom, a finer k-mesh than the energies' moved an energy of adsorption by up to 0.02 eV (1.0%), a wider cell (where the site was the same) by 0.008 eV (0.4%), and more held layers by 0.09 eV (4.8%), where the percentages are of those energies' mean size.", "method": "Plane-wave PAW DFT. rev-vdW-DF2 made the structures and vibrations, from starts that learned potentials proposed, and r²SCAN+rVV10, optB88-vdW and RPBE are single points on those structures. optB88-vdW is close kin to rev-vdW-DF2, so their agreement shows little, and RPBE has no dispersion, so it binds large fragments too weakly. A star marks what is adsorbed. Each fragment is alone in its cell on a clean face, where a film that grows is crowded and rough. Energies are electronic, with no zero-point energy unless they say so. The slab is Ru96, with its lowest 48 atoms held, in a cell of 1.59 nm² by 25 Å, with a dipole correction. Its k-mesh is 2×2 shifted for structures and 2×2 shifted for energies, which are extrapolated from a Gaussian smearing of 0.2 eV. Each energy had a search for lower electronic states. rev-vdW-DF2's also tested for a magnet, and the other methods have spin only where it found one. Free molecules and solids were relaxed in rev-vdW-DF2 too, in cells and meshes of their own, and each method has one cutoff for them and the slab. Atoms count as bonded within 1.22 times the sum of their covalent radii plus 0.1 Å, and hollows of different stacking aren't told apart. Wavenumbers are with the slab held still, so by the reduced mass the stretch of a bond to one of its atoms is too low, by up to about half where that atom is much the lighter.", "search": "The learned potential PET-MAD relaxed 112 starts, which were made by docking it at random sites. It then tried 96 changes to the lowest. Another learned potential relaxed 144 more starts. DFT relaxed 5 of the proposed structures. Its state came from none of those searches' starts, but from a second search or a saddle's descent.", "known_errors": ["Against 9 binding energies of H, O and small molecules on Ru, Rh and Ir, derived from measurements, the mean absolute error was 0.33 eV (29% of the mean size) in rev-vdW-DF2, 0.49 (43%) in r²SCAN+rVV10, 0.33 (29%) in optB88-vdW and 0.29 (25%) in RPBE. In rev-vdW-DF2, all of them were too strong. RPBE's error is mostly that of NH₃ and two alkanes, which it binds too weakly or not at all. In rev-vdW-DF2, 7 differences between them of over 0.2 eV (0.61 on average) were 25% off, and 100% had the right sign. So rev-vdW-DF2 missed our pass mark (0.2 eV and 25%, with differences under 50% off and 85% right in sign). Trends between faces are barely tested. No measured case had a halogen, a precursor or a large ligand, or was on Mo or a compound.", "In all 26 whole reactions that were checked against tabulated enthalpies (of metal halides, carbonyls and RuO₄), all four methods put the way from the gaseous precursor to the film too far uphill, by a mean 1.6 to 1.9 eV a molecule (47% to 57% of the mean size). Their spread doesn't show this error, and how it's shared among the steps is unknown.", "A random 75 early fragments were searched again, about three times as hard and from another seed. In rev-vdW-DF2 that found a state over 0.1 eV lower (3% of a mean formation energy) in 6 of them, by at most 0.8 eV. The larger ones among them had had about 50 to 65 starts on PET-MAD, where later ones have 112."], "first_starts_that_became_something_else_on_PET-MAD": {"Ru(cyclo[CCHCHCHCH])(C2H5)(CO)* + CO*": 17, "Ru(cyclo[C(CO)CHCHCHCH])(C2H5)(CO)*": 5, "Ru(cyclo[CCCHCHCH])(C2H5)(CO)2* + H*": 4, "Ru(cyclo[CCHCCHCH])(C2H5)(CO)2* + H*": 1, "others": 7}, "formation_energy_eV": {"reaction": "Ru(solid) + 9 CH4(g) + 2 H2O(g) → Ru(cyclo[CCHCHCHCH])(C2H5)(CO)2* + 15.5 H2(g)", "rev-vdW-DF2": 6.73, "r²SCAN+rVV10": 7.5, "optB88-vdW": 6.77, "RPBE": 10.49, "range": "3.76 eV, 48% of their mean size (0.77 eV without RPBE)", "signs": "agree"}, "in_rev-vdW-DF2": {"bonded": "Ru to 4 Ru; C to 1 Ru (×6); C to 3 Ru", "bonds_to_the_slab_Å": {"Ru1–Ru(s)": [2.67, 2.73, 2.74, 2.83], "C9–Ru(s)": [2.13], "C10–Ru(s)": [2.24], "C12–Ru(s)": [2.24], "C14–Ru(s)": [2.29], "C16–Ru(s)": [2.24], "C18–Ru(s)": [2.05, 2.07, 2.11], "C20–Ru(s)": [1.99]}, "own_bonds_Å": {"Ru1–C2": 2.13, "Ru1–C5": 2.39, "C2–C5": 1.49, "Ru1–H7": 1.91, "C5–H7": 1.18, "Ru1–C9": 2.12, "C9–C10": 1.48, "C10–C12": 1.44, "C12–C14": 1.48, "C9–C16": 1.48, "C14–C16": 1.44, "Ru1–O19": 2.29, "C18–O19": 1.25, "Ru1–C20": 2.05, "C20–O21": 1.19}, "bader_charge_e": -1.11, "bader_charges_e": {"Ru1": 0.61, "C2": -0.17, "C5": -0.03, "C9": -0.28, "C10": -0.14, "C12": -0.13, "C14": -0.14, "C16": -0.13, "C18": 0.39, "O19": -1.08, "C20": 0.69, "O21": -1.11}, "work_function_eV": {"clean": 5.2, "with_it": 4.7}, "d_band_centre_of_the_bonded_atoms_when_clean_eV": -1.37, "largest_move_of_a_slab_atom_Å": 0.12, "wavenumbers_cm-1": "50 69 88 91 109 157 173 180 214 229 242 251 256 291 298 331 338 364 371 390 415 441 445 459 502 561 611 728 741 755 762 770 842 857 867 874 928 978 981 1029 1032 1042 1093 1128 1211 1260 1299 1321 1324 1382 1408 1435 1529 1746 2207 2983 2985 2986 3060 3070 3076 3081 3097", "poses_and_their_eV_above_it_on_the_structures_mesh": [["Ru to 4 Ru; C to 1 Ru (×6); C to 3 Ru", 0.0], ["Ru to 4 Ru; C to 2 Ru (×3); C to 1 Ru (×2); C to 3 Ru (×2); O to 1 Ru", 0.36]], "structure_Å": "Ru1 0.00 0.00 1.85; C2 0.39 1.77 2.96; H3 1.43 2.11 2.86; H4 -0.33 2.59 2.87; C5 0.13 0.82 4.08; H6 1.01 0.62 4.70; H7 -0.13 -0.27 3.73; H8 -0.77 1.05 4.66; C9 -0.29 -2.10 1.80; C10 0.73 -3.15 2.08; H11 1.71 -2.92 2.51; C12 0.11 -4.44 2.15; H13 0.54 -5.31 2.65; C14 -1.35 -4.24 2.00; H15 -2.08 -4.93 2.43; C16 -1.58 -2.83 1.84; H17 -2.51 -2.34 2.16; C18 2.68 -0.40 1.31; O19 2.17 -0.41 2.44; C20 -1.99 0.48 2.01; O21 -2.65 0.80 2.95; Ru(s) 1.68 0.44 -0.28; Ru(s) -0.06 -1.64 -0.26; Ru(s) -0.29 2.17 0.05; Ru(s) -2.07 0.05 0.07; Ru(s) 0.90 -4.14 0.08; Ru(s) -1.77 -3.76 -0.19; Ru(s) 4.29 0.07 0.08; Ru(s) 2.61 -2.07 0.02"}, "doubts": ["Some of these results are doubtful; see the notes after them."], "notes_on_the_results": {"doubts": ["It has a ligand that touches its Ru only by another atom than the usual C, which is 2.76 Å away.", "It has a ring that lies on the slab, and holds its Ru by only one carbon, so it's well on the way to splitting.", "In DFT 3 of its 5 starts didn't stay whole, and the lowest of those became Ru(cyclo[CCHCHCHCH])(C2H5)(CO)* + CO*, so this minimum may be a high and short-lived one, whose energy is no guide to how strongly the face binds it."]}, "run_times": ["a search for a fragment's poses with the learned potential PET-MAD (117 atoms): 1,334 s on 16 vCPUs (AMD EPYC).", "relaxations with a learned potential, and not DFT (117 atoms): 45 s on one shared H100.", "rev-vdW-DF2 relaxation of a slab, 6 runs (96 to 117 atoms): 107 to 6,021 s each on 16 vCPUs (AMD EPYC, Intel Xeon).", "rev-vdW-DF2 single point on a slab, with a search for lower electronic states, 3 runs (96 to 117 atoms): 45 to 658 s each on 16 vCPUs (AMD EPYC, Intel Xeon).", "r²SCAN+rVV10 single point on a slab, with a search for lower electronic states, 2 runs (96 to 117 atoms): 422 to 960 s each on 16 vCPUs (Intel Xeon).", "optB88-vdW single point on a slab, with a search for lower electronic states, 2 runs (96 to 117 atoms): 58 to 221 s each on 16 vCPUs (AMD EPYC, Intel Xeon).", "RPBE single point on a slab, with a search for lower electronic states, 2 runs (96 to 117 atoms): 39 to 89 s each on 16 vCPUs (AMD EPYC, Intel Xeon).", "rev-vdW-DF2 force constants of an adsorbate by finite differences in the DFT code, 4 runs (117 atoms): 1,247 to 3,270 s each on 16 vCPUs (AMD EPYC, Intel Xeon)."]}